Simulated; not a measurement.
{"formula": "CuCr5Se8", "space_group": "F-43m", "property": "lattice thermal conductivity", "of": {"temperature_K": 300}, "method": {"name": "the phonons' Boltzmann equation with three-phonon, four-phonon and isotope scattering but none by electrons or spins, and wave-like tunnelling between branches, on forces from r²SCAN", "program": "The DFT code, phono3py 4.13 and FourPhonon 1.3, with our own scripts for the force constants", "known_error": "In our test on six metals, against the lattice's part in published calculations that have the electrons' scattering, three came within 15% and three were about 2 to 4 times too high, and four carbides and nitrides that we checked for their high values were 4 to 9 times too high."}, "notes": ["The crystal is taken as perfectly ordered, and any mixing of its elements on one kind of site, as in a solid solution, would usually lower the conductivity, and greatly if their masses differ widely.", "The conductivity is a mean over directions, for the perfect lattice as it is at 0 K, whether or not that survives to this temperature.", "The force constants were fitted to the forces in 56 randomly displaced supercells, without the long-range forces of Born charges, which need a gap.", "The forces are those of the ferromagnetic state that was calculated, at 0 K. Heat that the spins carry is left out, and so is their scattering of phonons. That scattering would lower the lattice's part, above all where the spins are disordered.", "In r²SCAN the crystal has no gap, or one of under 0.1 eV. Heat that electrons carry, which is most of a good metal's, is left out, and so is their scattering of phonons. In our test, InAs, InSb and black phosphorus, whose calculated gaps are under 0.1 eV, came within 13% of their measured conductivities. Cu, TiC and θ-TaN came within 15% of the lattice's part in published calculations that have that scattering, but W was 4 times as high. Al was about 2 to 3.5 times as high as published even without it. TiN, HfN, TaC and NbC, which were checked for their high values, were 4 to 9 times as high as published lattice parts.", "The strongest bonds set the cubic forces' share, which says little of a loosely held atom.", "The carriers' medians are weighted by the heat that each mode carries, and that of the free path needn't be the product of the other two. These medians follow whichever modes still carry the heat, so more scattering can raise them.", "Branches are counted from the lowest at each wavevector.", "The phonons' mesh has 729 wavevectors, and a listed mode's share of the heat is that of all its equivalent wavevectors together. The modes nearest Γ also stand for the longer waves that the mesh misses, so their shares, and those of the lowest frequencies, depend on the mesh.", "Tunnelling between branches is in the conductivity, and is left out of the shares of the heat and of the medians.", "An element's sites are numbered in the order in which the structure lists them.", "The heat capacity and the diffusivity too are the vibrations' alone.", "The supercells' electrons are smeared by 0.2 eV, which weakens any anomaly that comes from the Fermi surface.", "Wavevectors q are in the reciprocal axes of the conventional cell.", "The remaining notes are on the crystal's structure and ground state.", "Without a U, r²SCAN can turn an insulating sulfide or selenide with moments into a metal, as r²SCAN did GaV₄S₈ in our tests, though most such metals had no gap in HSE06 either.", "r²SCAN can give a metal moments that are too large, or that the real one lacks, and can choose the wrong order.", "r²SCAN's large moments on Cr made several metals' volumes over 5% too large in our tests."], "caution": "The crystal's structure or ground state is in some doubt; see the notes after the results.", "structure": {"cell": {"a": 10.489}, "sites": [["Cu", "4a", 0, 0, 0], ["Cr", "4c", 0.25, 0.25, 0.25], ["Cr", "16e", 0.6275, 0.6275, 0.6275], ["Se", "16e", 0.3842, 0.3842, 0.3842], ["Se", "16e", 0.8676, 0.8676, 0.8676]], "relaxed_in": "r²SCAN", "starting_structure": "a calculated one, made by putting other elements into a structure from the Materials Project or the Crystallography Open Database and relaxing it with the learned potential PET-OMat"}, "values": {"conductivity_W_per_m_K": 4.9, "isotopically_pure_conductivity_W_per_m_K": 5.0, "conductivity_in_100_nm_grains_W_per_m_K": 3.0, "frequency_below_which_heat_is_carried_in_100_nm_grains_cm-1": {"50%": 50, "90%": 113}, "percent_of_heat_by_the_lowest_three_branches_in_100_nm_grains": 75, "lattice_thermal_diffusivity_mm2_per_s": 2.6, "isochoric_heat_capacity_MJ_per_m3_K": 1.89, "heat_carriers": {"median_free_path_nm": 53, "median_speed_km_per_s": 2.2, "median_lifetime_ps": 22, "percent_of_heat_capacity_that_carries_half_the_heat": 1.0}, "frequency_below_which_heat_is_carried_cm-1": {"50%": 44, "90%": 92}, "percent_of_heat_by_frequency_cm-1": {"0 to 20": 12, "20 to 40": 32, "40 to 60": 32, "60 to 80": 10, "80 to 100": 6, "100 to 120": 3, "120 to 140": 2, "over 140": 3}, "percent_of_heat_by_branch": {"1": 24, "2": 34, "3": 27, "4": 2, "5": 3, "6": 2, "7 to 42": 9}, "modes_that_carry_the_most_heat": [{"branch": 3, "at": "q = (1/9, 1/9, 1/9)", "equivalent_wavevectors": 8, "frequency_cm-1": 28, "speed_km_per_s": 4.6, "lifetime_ps": 56, "percent_of_heat": 7.2}, {"branch": 3, "at": "q = (1/3, 1/9, 1/9)", "equivalent_wavevectors": 24, "frequency_cm-1": 50, "speed_km_per_s": 4.1, "lifetime_ps": 23, "percent_of_heat": 4.9}, {"branch": 2, "at": "q = (2/9, 0, 0)", "equivalent_wavevectors": 6, "frequency_cm-1": 17, "speed_km_per_s": 2.3, "lifetime_ps": 170, "percent_of_heat": 3.9}, {"branch": 1, "at": "q = (2/9, 0, 0)", "equivalent_wavevectors": 6, "frequency_cm-1": 17, "speed_km_per_s": 2.3, "lifetime_ps": 170, "percent_of_heat": 3.9}, {"branch": 3, "at": "q = (2/9, 2/9, 0)", "equivalent_wavevectors": 12, "frequency_cm-1": 44, "speed_km_per_s": 4.1, "lifetime_ps": 31, "percent_of_heat": 3.7}, {"branch": 2, "at": "q = (1/3, 1/9, 1/9)", "equivalent_wavevectors": 24, "frequency_cm-1": 25, "speed_km_per_s": 2.1, "lifetime_ps": 57, "percent_of_heat": 3.5}, {"branch": 2, "at": "q = (2/9, 2/9, 0)", "equivalent_wavevectors": 12, "frequency_cm-1": 24, "speed_km_per_s": 2.4, "lifetime_ps": 66, "percent_of_heat": 2.6}, {"branch": 2, "at": "q = (1/3, 1/3, 1/9)", "equivalent_wavevectors": 24, "frequency_cm-1": 34, "speed_km_per_s": 2.4, "lifetime_ps": 35, "percent_of_heat": 2.5}], "heat_capacity_weighted_anharmonic_linewidth_percent_of_frequency": 1.0, "cubic_forces_at_classical_thermal_displacements_percent_of_harmonic": 20, "four_phonon_percent_of_heat_carrying_phonons_scattering": 6, "tunnelling_percent_of_conductivity": 4}, "ground_state": {"method": "r²SCAN", "program": "dft", "energy_above_hull_meV_per_atom": 17, "magnetic_order": "ferromagnetic"}, "notes_on_the_results": {"notes": ["The conductivity would be 6% higher without four-phonon scattering, and 2% lower in the relaxation-time approximation.", "Our own correction for the longest sound waves, which phono3py's mesh samples poorly, gives 11% of the conductivity.", "The grains' walls are taken to scatter every phonon. The conductivity in grains includes 0.19 W/(m K) of tunnelling, which was calculated again with the walls' scattering added to the modes' widths.", "Tunnelling isn't calculated again for the mean values without four-phonon scattering and with one isotope of each element, but is held at 0.21 W/(m K).", "By the fitted force constants, the lowest optical mode at Γ is 96 cm⁻¹, with 73% of its kinetic energy on Se (36% on Se1 and 36% on Se2) and 27% on Cr (27% on Cr2); and the lowest mode of the waves that double the cell, at L, is 41 cm⁻¹, moving the atoms mostly across the wavevector, with 72% of its kinetic energy on Se (40% on Se1 and 32% on Se2) and 24% on Cr (22% on Cr2). A mode can be low because its atoms are heavy, so these shares needn't show which atom is held most loosely.", "A separate calculation of its harmonic spectrum, by frozen waves, found no imaginary mode at its own wavevectors.", "The remaining notes are on the crystal's structure and ground state.", "The Cr ions lie on a symmetry axis and, by a rough count from the net moment, may have their d level partly filled, and no run started from a Jahn–Teller distortion that alternates from ion to ion. So r²SCAN could have missed a gap that needs such a distortion, or an order of the orbitals or charges."]}, "run_times": {"this_property": ["Drawing of randomly displaced supercells: 1 s on 4 vCPUs (AMD EPYC).", "r²SCAN single point, 60 runs (spin-polarised): from 61 s (42 atoms, 24 k-points) to 3.0 min (70 atoms, 16 k-points) on 16 vCPUs, summing to 2.0 h.", "phono3py and FourPhonon, phonon Boltzmann transport with three-phonon scattering and randomly sampled four-phonon processes, after a fit of force constants to given forces (14 atoms, 729 three-phonon q-points): 95 s on 16 vCPUs (AMD EPYC).", "Together these used 33 vCPU-hours."]}}